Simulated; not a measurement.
{"formula": "NiPt6Cu5", "space_group": "P2/m", "property": "plasma frequency and Fermi velocity", "method": {"name": "r²SCAN", "program": "The DFT code and BoltzTraP2 26.3.1", "known_error": "In our tests on 28 metals, its plasma frequencies missed the measured ones by 13% in the median and were mostly too high, most of all in the magnets Fe and FeSn, at 1.7 and 2.6 times the measured."}, "notes": ["BoltzTraP2 interpolated the bands from 7257 irreducible k-points. The sums over the Fermi surface are at 300 K, without spin–orbit coupling. The plasma frequency is Drude's, unscreened. All electrons are taken to have one mean free path λ, which isn't calculated. Correlations that make electrons heavier are left out.", "These are the figures of the magnetic order that is given, and can change much with that order.", "The remaining notes are on the crystal's structure and ground state.", "r²SCAN can give a metal moments that are too large, or that the real one lacks, and can choose the wrong order."], "structure": {"cell": {"a": 4.491, "b": 5.5, "c": 6.544, "beta": 94.88}, "sites": [["Ni", "1a", 0, 0, 0], ["Pt", "2j", 0.5, 0.2489, 0], ["Pt", "4o", 0.16, 0.2494, 0.3301], ["Cu", "1b", 0, 0.5, 0], ["Cu", "2m", 0.3387, 0, 0.6637], ["Cu", "2n", 0.338, 0.5, 0.6643]], "relaxed_in": "r²SCAN", "starting_structure": "a calculated one from the Alexandria database"}, "values": {"plasma_frequency_eV": 5.52, "rms_fermi_velocity_1e5_m_per_s": 4.92, "resistivity_times_mean_free_path_1e-16_ohm_m2": 9.8, "lowest_plasma_frequency_eV": 5.04, "highest_plasma_frequency_eV": 5.94, "resistivity_times_mean_free_path_along_best_axis_1e-16_ohm_m2": 8.15, "resistivity_times_mean_free_path_along_worst_axis_1e-16_ohm_m2": 12.3, "spin_polarisation_of_current_percent": 49}, "ground_state": {"method": "r²SCAN", "program": "dft", "energy_above_hull_meV_per_atom": 26, "magnetic_order": "ferromagnetic"}, "notes_on_the_results": {"notes": ["The plasma frequency is 5.94 eV at 3° from [10−1], 5.54 along b and 5.04 at 19° from [101], with a root mean square of 5.52.", "The resistivity times λ is 8.15 × 10⁻¹⁶ Ω m² at 6° from [10−1], 9.83 along b and 12.3 at 15° from [101], with a harmonic mean of 9.80.", "The mean plasma frequency is 4.76 eV for the majority spin and 2.79 eV for the minority spin, which add in squares. In these sums the two spins have 0.21 and 0.44 states per eV and atom, with root-mean-square velocities of 7.48 and 3.01 × 10⁵ m/s. With one relaxation time, the current's spin polarisation is 49%, in favour of the majority spin."]}, "run_times": {"this_property": ["r²SCAN single point with band energies, 39 runs (12 atoms, 576 k-points, spin-polarised): from 51 s (bands at 184 k-points) to 86 s (bands at 346 k-points) on 16 vCPUs (AMD EPYC), summing to 44 min.", "BoltzTraP2, band interpolation and Boltzmann transport, 4 runs (12 atoms, 27 bands): from 18 s (144 irreducible k-points) to 62 s (2,648 irreducible k-points) on 4 vCPUs (Intel Xeon), summing to 2.3 min.", "BoltzTraP2, band interpolation and Boltzmann transport (12 atoms, 27 bands, 7,257 irreducible k-points): 2.5 min on 32 vCPUs (AMD EPYC).", "Together these used 13 vCPU-hours."]}}